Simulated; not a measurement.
{"formula": "Ba3Ni4Ge4", "space_group": "Immm", "property": "optical response and colour of a metal", "method": {"name": "r²SCAN", "program": "dft", "known_error": "In our tests on 21 metals, its reflectance near 633 nm missed the measured one by 4 percentage points in the median, but by 19 to 28 in copper, TiN and AuAl₂, and in an earlier test by 38 in VN."}, "notes": ["The spectrum is that of independent particles, without local fields or spin–orbit coupling. The free electrons' damping isn't calculated, but taken as 0.1 eV. The transitions between bands are smeared by 0.1 eV, and their lifetimes, which would smooth peaks and dips, are left out.", "A reflectance is a flat surface's at normal incidence, and the colour is that of its mirror reflection in daylight. They and ε are means over polarisations. The film is free-standing and has that mean ε, and the sunlight is AM1.5G. The sphere is far smaller than the wavelength, and a value for a range is a mean over photon energy.", "The lowest plasmon is taken as the first energy at which ε₁ rises through zero with an ε₂ under 2, or under 5 if that zero is sharp. The strongest peak of energy loss can lie far higher. Over 8 eV ε₁ often grazes zero, so the plasmon can be many eV wide, and another zero could have counted. Its energy hasn't been tested against measurement."], "structure": {"cell": {"a": 4.255, "b": 4.624, "c": 24.258}, "sites": [["Ba", "2a", 0, 0, 0], ["Ba", "4j", 0.5, 0, 0.1489], ["Ni", "4i", 0, 0, 0.2482], ["Ni", "4j", 0.5, 0, 0.3968], ["Ge", "4i", 0, 0, 0.4477], ["Ge", "4j", 0.5, 0, 0.2936]], "relaxed_in": "r²SCAN", "starting_structure": "a guess, made by putting other elements into a known structure and scaling its cell"}, "values": {"unscreened_plasma_energy_of_free_electrons_eV": 2.75, "least_unscreened_plasma_energy_over_polarisations_eV": 2.08, "polarisation_of_plasmon_and_onset": "along a", "lowest_plasmon_eV": 11.58, "interband_onset_eV": null, "reflectance_percent": {"450 nm": 38, "550 nm": 48, "633 nm": 53, "650 nm": 54}, "permittivity_at_633_nm": {"ε1": -2.2, "ε2": 12}, "interband_ε2": {"0.5 eV": 55, "0.75 eV": 40, "1 eV": 37, "1.25 eV": 18, "1.5 eV": 17, "2 eV": 12, "3 eV": 7.0, "5 eV": 6.0}, "plasmonic_quality_−ε1/ε2_at_633_nm": 0.19, "colour_CIELAB": {"L*": 75, "a*": 0, "b*": 10, "C*": 10}, "sunlight_absorbed_by_an_opaque_piece_percent": 46, "daylight_through_a_10_nm_film_percent": 39, "width_of_hyperbolic_range_eV": 0.0, "absorption_of_a_small_sphere_in_water_um2_per_um3": {"400 to 700 nm": 27, "700 to 1350 nm": 6.3}, "mean_interband_ε2_from_800_to_2500_nm": 32}, "ground_state": {"method": "r²SCAN", "program": "dft", "energy_above_hull_meV_per_atom": 159, "magnetic_order": "none"}, "notes_on_the_results": {"notes": ["The free electrons' plasma energy is 2.75 eV (3.4 along a, 2.6 along b and 2.1 along c). The plasmon is given for light polarised along a, where the crystal conducts best. That polarisation's ε₁ first rises through zero at 2.91 eV, but with an ε₂ of 6.2 that is too damped to count as a plasmon. The lowest zero that is sharp, or has little loss, is the plasmon at 11.58 eV.", "For light polarised along a, the ε₂ of the transitions between bands is already over 1 at 0.3 eV, the lowest energy that is looked at, so no onset is given. A clear window, in which it stays under 1 just above the plasmon, is looked for only where the plasmon lies under 5 eV.", "At 633 nm, by axis, ε is −6.1 + 12i along a, 5.0 + 15i along b and −5.5 + 8.5i along c. Depending on the polarisation, it reflects 58% along a, 44% along b and 57% along c, a contrast of 14 points.", "The absorption of a small sphere of it in water has no strong, clear peak between 0.5 and 5 eV, but rises to 66 μm² per μm³ by 5 eV. The sphere's plasmon needs ε₁ near −3.5 and a small ε₂.", "From 5.23 eV to 6.48 eV, ε₁ is negative for one polarisation and positive for another, and that is the widest of several such stretches. But to count as hyperbolic it has to be larger in size than ε₂ in both, and no such range is 0.05 eV wide. Within that stretch it comes nearest at 5.79 eV, where ε is 0.81 + 5.4i along a, 0.99 + 6.5i along b and −1.0 + 6.5i along c."]}, "run_times": {"this_property": ["r²SCAN single point with independent-particle optics (11 atoms, 240 k-points, 186 bands, k·p interpolation between the k-points): 3.2 min on 4 vCPUs (Intel Xeon)."]}}